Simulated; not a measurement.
{"formula": "CaSiB", "space_group": "P-6m2", "property": "plasma frequency and Fermi velocity", "method": {"name": "r²SCAN", "program": "The DFT code and BoltzTraP2 26.3.1", "known_error": "In our tests on 28 metals, its plasma frequencies missed the measured ones by 13% in the median and were mostly too high, most of all in the magnets Fe and FeSn, at 1.7 and 2.6 times the measured."}, "notes": ["BoltzTraP2 interpolated the bands from 320 irreducible k-points. The sums over the Fermi surface are at 300 K, without spin–orbit coupling. The plasma frequency is Drude's, unscreened. All electrons are taken to have one mean free path λ, which isn't calculated. Correlations that make electrons heavier are left out."], "values": {"plasma_frequency_eV": 4.73, "rms_fermi_velocity_1e5_m_per_s": 6.64, "resistivity_times_mean_free_path_1e-16_ohm_m2": 15.1, "lowest_plasma_frequency_eV": 4.16, "highest_plasma_frequency_eV": 4.99, "resistivity_times_mean_free_path_along_best_axis_1e-16_ohm_m2": 13.6, "resistivity_times_mean_free_path_along_worst_axis_1e-16_ohm_m2": 19.6}, "structure": {"cell": {"a": 3.55, "c": 4.364}, "sites": [["Ca", "1a", 0, 0, 0], ["Si", "1d", "1/3", "2/3", 0.5], ["B", "1f", "2/3", "1/3", 0.5]], "relaxed_in": "r²SCAN", "starting_structure": "a calculated one from the Alexandria database"}, "ground_state": {"method": "r²SCAN", "program": "dft", "energy_above_hull_meV_per_atom": 97, "magnetic_order": "none"}, "notes_on_the_results": {"notes": ["The plasma frequency is 4.99 eV in the ab plane and 4.16 along c, with a root mean square of 4.73. On their own k-mesh, these sums have 0.31 states per eV and atom at the Fermi level.", "The resistivity times λ is 13.6 × 10⁻¹⁶ Ω m² in the ab plane and 19.6 along c, with a harmonic mean of 15.1."]}, "run_times": {"this_property": ["r²SCAN single point with band energies, 3 runs (3 atoms, 1,089 k-points): from 7 s (bands at 320 k-points) to 10 s (bands at 126 k-points) on 4 vCPUs (Intel Xeon), summing to 24 s.", "BoltzTraP2, band interpolation and Boltzmann transport, 2 runs (3 atoms, 1 band): 4 s (126 irreducible k-points) and 4 s (320 irreducible k-points) on 4 vCPUs (Intel Xeon).", "Together these used 2.1 vCPU-minutes."]}}